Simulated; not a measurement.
{"formula": "WRu2Be", "space_group": "Fm-3m", "property": "relaxed structure and formation energy", "method": {"name": "r²SCAN", "program": "dft", "known_error": "On alloys and other crystals with few anions or none in our tests, it missed measured formation enthalpies by 0.05 eV per atom and volumes by 1.5% on average. Its competing phases and elements may have used any of our builds. Put on one zero, their energies agreed within 0.13 meV per atom in nine of ten, but about one magnetic run in fifty ended in another state."}, "notes": ["A learned potential took the relaxation's first steps, and DFT finished it. No distortion of lower symmetry was looked for, except any that an order of spins or orbitals brings, so the crystal may be unstable against one.", "The values with spin–orbit coupling rest on a further run, with no atom moved. All the others leave it out.", "The hull is built from a list of measured and predicted phases of these elements, in the same method. Most of those were relaxed by a learned potential and then loosely by DFT, which in a few left the potential's cell as it was.", "In our tests the cohesive energies of 22 transition metals missed by 0.4 eV per atom on average, and a compound carries its elements' errors in proportion.", "The states at the Fermi level are averaged over about 0.1 eV.", "The formation energy is relative to bcc W, hcp Ru and hcp Be.", "Our list of phases has no other structure of this formula, so none was compared.", "The relaxed crystal is itself among the listed phases, one from the Materials Project."], "values": {"formation_energy_eV_per_atom": -0.242, "energy_above_hull_meV_per_atom": 0, "cohesive_energy_eV_per_atom": 6.33, "band_gap_eV": 0.0, "states_at_fermi_level_per_eV_per_atom": 0.1, "unenhanced_sommerfeld_coefficient_mJ_per_K2_per_mol_of_atoms": 0.24, "density_g_per_cm3": 12.49, "volume_Å3_per_atom": 13.13, "magnetic_order": "none", "formation_energy_with_spin_orbit_eV_per_atom": -0.237, "band_gap_with_spin_orbit_eV": 0.0, "states_at_fermi_level_with_spin_orbit_per_eV_per_atom": 0.11, "dimensions_of_bonding": 3, "is_polar": false, "nearest_neighbours_Å": {"Ru–Be": 2.57, "W–Ru": 2.57}, "neighbours": {"W": "8 Ru at 2.57 Å and 6 Be at 2.97 Å", "Ru": "4 W at 2.57 Å, 4 Be at 2.57 Å and 6 Ru at 2.97 Å", "Be": "8 Ru at 2.57 Å and 6 W at 2.97 Å"}, "lowest_mixture_of_other_formulas": [{"formula": "WRu3", "space_group": "P6_3/mmc", "share_of_atoms": 0.444, "formation_energy_eV_per_atom": -0.051, "structure_is_from": "the Materials Project"}, {"formula": "Ru2Be3", "space_group": "P4/mbm", "share_of_atoms": 0.417, "formation_energy_eV_per_atom": -0.425, "structure_is_from": "Alexandria"}, {"formula": "W", "share_of_atoms": 0.139}], "energy_above_that_mixture_meV_per_atom": -42}, "structure": {"cell": {"a": 5.944}, "sites": [["W", "4a", 0, 0, 0], ["Ru", "8c", 0.25, 0.25, 0.25], ["Be", "4b", 0.5, 0.5, 0.5]], "relaxed_in": "r²SCAN", "before_relaxation": {"source": "a calculated one from the Materials Project", "space_group": "Fm-3m", "cell": {"a": 5.955}, "sites": [["W", "4a", 0, 0, 0], ["Ru", "8c", 0.25, 0.25, 0.25], ["Be", "4b", 0.5, 0.5, 0.5]]}}, "notes_on_the_results": {"notes": ["No lower state came from starting with parallel spins.", "Its electrons could fill whole bands, but these overlap the next by at least 0.82 eV."]}, "run_times": {"relaxation_and_ground_state": ["r²SCAN single point, 4 runs (4 atoms): from 2 s (9×9×9 k-mesh, light settings) to 7 s (9×9×9 k-mesh, spin-polarised, light settings) on 4 vCPUs, summing to 16 s.", "r²SCAN relaxation, 2 runs (4 atoms): 5 s (9×9×9 k-mesh, 5 steps) and 12 s (16×16×16 k-mesh, 4 steps) on 4 vCPUs (Intel Xeon).", "r²SCAN single point with band energies (4 atoms, 1,024 k-points, bands at 145 k-points): 3 s on 4 vCPUs (Intel Xeon 6975P-C).", "r²SCAN single point with density of states (4 atoms, 14×14×14 k-mesh): 8 s on 4 vCPUs (Intel Xeon Platinum 8488C).", "r²SCAN+SOC single point with density of states (4 atoms, 14×14×14 k-mesh): 12 s on 4 vCPUs (Intel Xeon 6975P-C).", "Together these used 3.7 vCPU-minutes."]}}